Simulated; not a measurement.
{"formula": "GeS2", "space_group": "I-42d", "property": "point defect", "of": {"defect": "Sb on Ge's site"}, "method": {"name": "r²SCAN supercell at one k-point, searched from several starting structures in PBEsol, corrected for its size, and set against HSE06's band edges", "program": "VASP 6.6.1, with our DFT code for the band edges and the permittivity, and pydefect 0.10.1 for the correction", "known_error": "Twenty donors' levels were 0.15 eV from measured ones on average, but the seven deeper than 0.1 eV were 0.4 off and the worst 1.4; formation energies were 0.5 eV off for Schottky and Frenkel pairs, nearly all in halides, and a like calculation of neutral oxygen vacancies was 0.8 eV off."}, "notes": ["Charges from +1 to −1 were calculated, in a supercell of 48 atoms whose images lie 11.4 Å apart. There, at one mean-value k-point, away from Γ, VASP relaxed seven defect structures with PBEsol, and then, with r²SCAN, the best at each charge that the defect held. A relaxation stops, often at its first step in the second functional, once it is predicted to gain under 4 meV more in the first or 8 meV in the second, and that gain is counted. One that runs out of steps may have up to 50 meV left. The size correction (after Kumagai and Oba) uses a static permittivity of 7.5 to 9.0 by axis.", "The remaining notes are on the crystal's structure and ground state.", "The measured crystal that matches it was made under high pressure, and may be only metastable at normal pressure.", "A real form can lie above another if it is made at high pressure or temperature. DFT can also misrank two forms, as r²SCAN puts rutile above anatase, and hcp Co above bcc.", "The gap in r²SCAN is typically 20 to 30% too narrow, by our tests."], "caution": "Some of these results are doubtful; see the notes after them.", "values": {"host_band_gap_eV": 3.7, "stable_charges": [1, 0, -1], "transition_levels": [{"charges": "+1/0", "above_valence_band_eV": 1.73, "below_conduction_band_eV": 1.97}, {"charges": "0/-1", "above_valence_band_eV": 1.97, "below_conduction_band_eV": 1.73}], "formation_energy_with_fermi_level_at_valence_band_top_eV": {"+1": -0.53, "0": 1.21, "-1": 3.18}, "formation_energy_with_fermi_level_in_mid_gap_eV": 1.21, "growth_for_these_energies": {"favours_the_defect": "most", "chemical_potentials_from_elements_at_0_K_eV": {"Sb": -0.76, "Ge": -1.19}, "in_equilibrium_with": ["elemental S", "solid Sb₂S₃ from the Materials Project"]}, "unpaired_electrons": {"+1": 0, "0": 1, "-1": 0}, "capture_of_a_carrier": {"charge_before": 1, "captures": "electron", "zero_phonon_line_eV": 1.97, "relaxation_energy_eV": 0.76, "mean_phonon_energy_meV": 38, "huang_rhys_factor": null, "classical_barrier_to_nonradiative_capture_eV": 0.48, "emission_peak_if_radiative_eV": 1.21, "emission_width_at_300_K_eV": 0.51}}, "structure": {"cell": {"a": 5.676, "c": 9.018}, "sites": [["Ge", "4a", 0, 0, 0], ["S", "8d", 0.2283, 0.25, 0.125]], "relaxed_in": "r²SCAN", "starting_structure": "a measured one from the Crystallography Open Database"}, "ground_state": {"method": "r²SCAN", "program": "our DFT code", "energy_above_hull_meV_per_atom": 7, "magnetic_order": "none"}, "notes_on_the_results": {"notes": ["Aligned by the mean electrostatic potential, HSE06's valence-band top lies 0.39 eV below r²SCAN's, and its conduction-band bottom 0.32 eV above r²SCAN's, whose gap is 2.99 eV with the supercell's settings. Unless it is said below, a deep level stays put while those edges move, so its depth changes by that edge's shift.", "At a charge of +1, it has 4 S at 2.37 Å, where Ge had 4 S at 2.23 Å. At a charge of 0, with one unpaired electron and 78% of the atoms' spin on two S and one Sb, it has 4 S at 2.45 to 2.53 Å, where Ge had 4 S at 2.23 Å, and lies 0.3 Å off the site. At a charge of −1, it has 4 S at 2.51 to 2.67 Å, where Ge had 4 S at 2.23 Å, and lies 0.6 Å off the site, and 2 S atoms have moved 0.7 Å away from the defect's site.", "At a charge of +1 the defect can capture an electron from the conduction-band bottom, which frees 1.97 eV. The atoms then move, by 6.5 amu^½ Å in mass-weighted distance, and give 0.76 eV to phonons, so the emission peaks at 1.21 eV. Of that relaxation, 0.12 eV is the correction for the cell's size, mostly for the ions' polarisation beyond it. The motion and its forces are only those within the cell. By the forces that set off that motion, the phonons' mean energy is 38 meV, and so the Huang–Rhys factor is 20. That makes the band 0.40 eV wide at half its height in the cold, and 0.51 eV at 300 K. The two states' parabolas cross 0.48 eV up, which is the classical barrier to capture without light. Any error in HSE06's gap passes into these energies. Stiff modes rule the phonons' mean energy, and far softer ones the atoms' motion, so that Huang–Rhys factor can't be trusted. The electron is taken from its band's edge, though by this method it first traps itself in this crystal, by 0.43 eV, which would lower the zero-phonon line by as much. In our tests in GaN, this method's emission peaks were 0.15 to 0.9 eV too low.", "With the Fermi level less than 0.53 eV above the valence-band top, or less than 0.52 eV below the conduction-band bottom, its energy is below zero, so it would form until it had pushed the Fermi level back.", "Only the nearest neighbours are listed, so longer bonds may be left out. HSE06 often makes so wide a gap too narrow, by a few tenths of an eV or, in the widest, by over 2 eV, so levels may lie further from one edge or both than is given, and one just inside the true gap may be missed. The edges' error also passes into the formation energies of charged states, and of those with a shallow or localised carrier.", "The remaining notes are on the crystal's structure and ground state.", "Its volume ends 6% larger than in the measured structure from which it began, which is beyond the usual error.", "The crystal lies 7 meV per atom above another structure of this formula, a measured one (COD 2106673) in space group P2_1/c, whose strongest bonds, judged by their lengths, form layers."]}, "run_times": {"this_property": ["Our DFT code, r²SCAN single point (6 atoms, 75 k-points): 5 s on 4 vCPUs (AMD EPYC).", "Our DFT code, HSE06 single point with band energies (6 atoms, 75 k-points, bands at 7 k-points): 40 s on 16 vCPUs (AMD EPYC).", "Our DFT code, r²SCAN single point with band energies (6 atoms, 5×5×5 k-mesh, bands at 4 k-points): 6 s on 4 vCPUs (AMD EPYC).", "Our DFT code, r²SCAN DFPT Γ-point phonons, permittivity and Born charges with their ground state (6 atoms, 75 k-points, further k-points of its own for the field's response): 14 s on 16 vCPUs (AMD EPYC).", "pydefect, finite-size charge corrections, 7 runs: 1 to 2 s each on 4 vCPUs (AMD EPYC), summing to 11 s.", "Its runs, timed or not, include those on the perfect crystal, and any on an element, but not those behind its hull of competing phases."]}}